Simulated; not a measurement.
{"material": "amorphous La₆₉Si₁₄Ta₁₂Al₅ oxide", "family": "amorphous high-κ oxides", "design": {"base": "La", "second": "Al", "second_percent": 5, "third": "Si", "third_percent": 14, "fourth": "Ta", "fourth_percent": 12, "nitrogen": 0}, "nominal_atomic_percent": {"Al": 1.86, "La": 25.65, "O": 62.83, "Si": 5.2, "Ta": 4.46}, "method": "The learned potential PET-MAD-S 1.6 cooled 6 melts of about 100 atoms (starting temperature 3500 to 4100 K) at 77 to 91 K/ps, with its pressure corrected to DFT's, to 45% of their starting temperature, and then to 300 K in a few ps. r²SCAN+rVV10 then relaxed each glass's atoms and volume at 0 K. Springs kept the hot anions from pairing. So fast a quench leaves more disorder than a real glass has, and the composition may really crystallise or unmix. VASP then calculated the cells in r²SCAN+rVV10 at one k-point, without spin. A cell counts as relaxed if no force is over 0.15 eV/Å. A learned potential proposes how the ions follow a strain or a field, and directions in which it slides are pinned. That can leave one cell's modulus a fifth too high. The moduli are Voigt's averages, an upper bound. Neighbours are counted within 1.32 times the cation's usual distance to its three nearest anions, and their means are over the cations. The mean bond length averages each kind of bond's median. The formation energy is from the elements' crystals and molecules, whose runs had their own cutoff and k-meshes, with no correction. The electrons' responses are plain r²SCAN's. The spectrum is of independent electrons on a finer mesh, with the empty bands raised by HSE06's shift. Tauc's line is fitted where α is 30,000 to 200,000 per cm, and no gap is given where it ends well below the cells' lowest transitions. The index is at 633 nm, from ε∞ in a finite field, with that spectrum's dispersion.", "check_against_measurements": {"summary": "Against measurements on dense films and bulk glasses of oxides and oxynitrides, this method's mean error, and its root-mean-square error in a change, were: density 1% low and 5% (45 cases); Young's modulus 18% low and 21% (29 cases); index 1% high and 3% (34 cases); dielectric constant κ 3% low and 37% (76 cases); Tauc gap 13% low and 23% (31 cases, and 1 with no value). Over amorphous materials of all sorts, they were 1% high and 2% for 50 bond lengths, and 1% high and 13% for 53 coordination numbers. No formation energy or thermal conductivity was compared.", "properties": {"density": {"bar": "met", "least_change_taken_as_resolved": "12%"}, "Young's modulus": {"bar": "missed, with an error in a change of 21% (23% among films), against a bar of 11% and 64% for predicting no change", "least_change_taken_as_resolved": "26%"}, "refractive index": {"bar": "missed, with an error in a change of 4.1% among films, against a bar of 3.5% and 19% for predicting no change", "least_change_taken_as_resolved": "7%"}, "dielectric constant κ": {"bar": "missed, with an error in a change of 37% (45% among films), against a bar of 15% and 90% for predicting no change", "least_change_taken_as_resolved": "57%"}, "Tauc gap": {"bar": "missed, with an error in a change of 23%, against a bar of 9% and 39% for predicting no change", "least_change_taken_as_resolved": "26%"}, "mean bond length": {"bar": "missed, with an error in a change of 2.7% among films, against a bar of 2% and 22% for predicting no change", "least_change_taken_as_resolved": "4%"}, "mean coordination number": {"bar": "missed, with an error in a change of 13% (15% among films), against a bar of 10% and 69% for predicting no change", "least_change_taken_as_resolved": "17%"}}}, "known_limit": "In the comparison with measurements, five of nine films with much La or Zr had a calculated κ of 1.6 to 1.8 times the measured one, though two of LaLuO₃ had a third too little. So a rise in κ that comes from adding either may not be real.", "density_g_per_cm3": {"mean": 6.168, "standard_error": 0.028, "cells": 6}, "youngs_modulus_gpa": {"mean": 80.749, "standard_error": 4.268, "cells": 6}, "refractive_index": {"mean": 2.014, "standard_error": 0.005, "cells": 4}, "static_dielectric_constant": {"mean": 22.36, "standard_error": 0.676, "cells": 4}, "tauc_gap_ev": {"mean": 5.239, "standard_error": 0.04, "cells": 4}, "mean_coordination": {"mean": 6.457, "standard_error": 0.039, "cells": 6}, "mean_bond_length_angstrom": {"mean": 2.352, "standard_error": 0.004, "cells": 6}, "formation_energy_ev_per_atom": {"mean": -3.563, "standard_error": 0.005, "cells": 6}, "reuss_lower_bound_on_youngs_modulus_gpa": 59.806, "neighbours": {"Al": {"O": {"number": 4.091, "median_distance_angstrom": 1.764}}, "La": {"O": {"number": 7.234, "median_distance_angstrom": 2.509}}, "O": {"Al": {"number": 0.119, "median_distance_angstrom": 1.764}, "La": {"number": 2.955, "median_distance_angstrom": 2.509}, "Si": {"number": 0.329, "median_distance_angstrom": 1.632}, "Ta": {"number": 0.416, "median_distance_angstrom": 1.976}}, "Si": {"O": {"number": 4.0, "median_distance_angstrom": 1.632}}, "Ta": {"O": {"number": 5.815, "median_distance_angstrom": 1.976}}}, "spectrum": {"note": "Near and below the gap it includes the defect states that so fast a quench leaves.", "photon_energy_ev": [4.2, 4.7, 5.2, 5.7, 6.2, 6.7, 7.2, 7.7, 8.2], "epsilon_2": [0.0, 0.0, 0.037, 0.353, 1.355, 2.915, 4.217, 4.269, 4.04]}, "notes_on_the_results": {"remarks": ["HSE06's highest filled and lowest empty levels at Γ, which may be a defect's, lie 4.78, 4.99, 4.94, 5.02 eV apart in the cells. It puts the six levels on each side of the gap 1.11 eV further apart, on average, than r²SCAN does.", "Tauc's line is fitted to the cells' mean r²SCAN spectrum of independent electrons, raised by that much, where α is 30,000 to 200,000 cm⁻¹. α first reaches 10,000 cm⁻¹ at 5.40 eV and 100,000 cm⁻¹ at 6.00 eV.", "The cells' own indices are 2.004, 2.018, 2.026, 2.008, and those cells' mean density is 6.183 g/cm³."]}, "run_times": ["melt and quench on the learned potential PET-MAD-S 1.6 (with VASP's single points, to correct its pressure), 6 runs (99 to 102 atoms): 5,721 to 7,659 s each on 4 vCPUs (AMD EPYC, Intel Xeon).", "r²SCAN+rVV10 relaxation in VASP, 6 runs (99 to 102 atoms): 483 to 3,876 s each on 16 vCPUs (AMD EPYC, Intel Xeon).", "r²SCAN response to a field in VASP, 4 runs (99 to 102 atoms): 1,769 to 2,802 s each on 16 vCPUs (AMD EPYC, Intel Xeon).", "r²SCAN+rVV10 force constants in VASP, 4 runs (99 to 102 atoms): 692 to 1,668 s each on 16 vCPUs (AMD EPYC, Intel Xeon).", "r²SCAN+rVV10 elastic constants in VASP, 6 runs (99 to 102 atoms): 1,438 to 3,128 s each on 16 vCPUs (AMD EPYC, Intel Xeon).", "HSE06 levels in VASP, 4 runs (99 to 102 atoms): 306 to 657 s each on 16 vCPUs (AMD EPYC, Intel Xeon).", "r²SCAN optical spectrum in VASP, 4 runs (99 to 102 atoms): 1,082 to 1,422 s each on 16 vCPUs (AMD EPYC, Intel Xeon)."]}